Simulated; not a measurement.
{"molecule": "CoHF2", "what": "How difluorohydridocobalt ionises, takes up an electron and breaks into ions, in the gas", "formula": "HCoF2", "about": "Each species is calculated as one molecule in vacuum, in its lowest form found. Molecules are chosen to fill series, and some have never been made.", "series": ["The ions of MHF2, in the gas", "The ions of CoF2X, in the gas", "The ions of CoH₃₋ₙFₙ, in the gas", "The ions of CoHFₙ, in the gas", "Ions by the loss of H from MHF2, in the gas", "Ions by the loss of X from CoF2X, in the gas", "Ions by the loss of H from CoHFₙ, in the gas", "Ions by the loss of F from MHF2, in the gas", "Ions by the loss of F from CoF2X, in the gas", "Ions by the loss of F from CoH₃₋ₙFₙ, in the gas"], "method": {"program": "PySCF 2.15.1, with density fitting. Our own code converges most of its orbitals, by direct minimisation, moves the atoms, and does some of its sums in a faster order.", "structures": "Relaxed in ωB97X-D3(BJ) and def2-TZVP (def2-SVP on C and H past 12 atoms), with core potentials beyond Kr, and with diffuse s and p functions for an anion. Differences of its forces gave the harmonic vibrations. Hirshfeld's charges and spins rest on spherical, spin-restricted Hartree–Fock atoms in their ground configurations, with fractional fillings.", "search": "A neutral's shapes, conformers and spins were searched with the learned potential OrbMol-v2, and then with DFT. Each ion was relaxed in its likely spins, first in def2-SVP, from the neutral's structure, from forms that the potential proposed and, with up to 8 atoms, from stretched and bent ones. It's the lowest form that any start reached, even if its bonds changed. Other isomers weren't searched for, and may lie lower.", "energies": "Differences of single points on those structures, with all electrons and scalar relativity (X2C), in x2c-TZVPPall with diffuse s, p and d functions (on H, x2c-TZVPall with a diffuse s). Each electronic state is the lowest found in ωB97X-D3(BJ), and the other methods start from it. Open shells are unrestricted, and so is a singlet where that was found to lower it. The main method is ωB97M-V, whose VV10 term is added after convergence, and B2GP-PLYP is a double hybrid. Each species has the spin that is lowest in ωB97M-V, unless all three other functionals put another lower. PBE0, and r²SCAN more so, tend to spread a hole or an extra electron too widely, which makes such ions too stable. An anion counts only if it holds its electron, in ωB97M-V and at its own structure, since the energy of one that doesn't depends on the basis.", "CCSD(T)": "On BHandHLYP's determinant of the same state, in x2c-QZVPPall with diffuse s to f functions (on H, x2c-TZVPPall with diffuse s and p). The empty orbitals are cut to the natural ones with fillings over about 10⁻⁴, and MP2 adds the rest. The valence is correlated, with the outer core of groups 1 to 12 and the filled d shell of groups 13 and 14. It isn't extrapolated to a complete basis.", "shared_terms": "Every method's value includes the same spin–orbit shift, from two-component X2C with Boettger's screening, in a split-valence basis, with 30% exact and 70% non-collinear Slater exchange, whose spin part is scaled where a transition metal's spin would otherwise change. In tests that scaling itself lowered a state by up to 0.14 eV (2% of an ionisation energy), and which states had it isn't recorded. The shift can also miss much of a degenerate level's lowering, which matters most in small radicals of heavy metals. Adiabatic values and thresholds are for 0 K, with the same unscaled zero-point energies. Vertical ones have none. An affinity is positive where the anion lies below the neutral.", "neutrals_whose_search_was_refined_in_PBE0-D3(BJ)_in_dft": ["CoF2", "CoHF"]}, "checks_against_measurements": ["On 24 measured vertical ionisation energies of transition metals' compounds (d⁰ and d¹⁰ halides and oxides, metallocenes and two carbonyls), ωB97M-V is off by a mean of 0.22 eV (2.3%), which passes the limit of 5% that was set beforehand, as do its trends. It had no case like this one, so this counts as unchecked.", "On 23 measured adiabatic ionisation energies of transition metals' compounds (small oxides, carbonyls, Cp compounds and three monofluorides), ωB97M-V is off by a mean of 0.22 eV (2.9%), which passes the limit of 5% that was set beforehand, as do its trends. It had no case like this one, so this counts as unchecked.", "On 36 measured adiabatic electron affinities of transition metals' compounds (mostly oxides and carbonyls, with only two halides), ωB97M-V is off by a mean of 0.20 eV (9.8%), which passes the limit of 12% that was set beforehand, as do its trends. It had no case like this one, so this counts as unchecked.", "On 14 measured vertical detachment energies (two thirds of them of metal halides' closed-shell anions), ωB97M-V is off by a mean of 0.13 eV (2.7%), but that is too few to judge. It gave no value for 1 more. Its mean signed error is -2.0%, and its largest is 0.22 eV. Its differences between related molecules are 17% off, and 5 of the 5 that are clearly not zero have the right sign. The other methods' mean errors are PBE0-D3(BJ) 11.1% on 14, r²SCAN-D4 15.0% on 14, B2GP-PLYP-D3(BJ) 5.4% on 14, CCSD(T) 1.2% on 14.", "On 16 measured thresholds of dissociative ionisation (of halomethanes, three hydrides and three carbonyls), ωB97M-V is off by a mean of 0.25 eV (2.1%), which passes the limit of 3% that was set beforehand, as do its trends. It had no case like this one, so this counts as unchecked.", "Vertical affinities and the other thresholds have no check of their own."], "check_of_the_search": "120 of these molecules, of up to 25 atoms, were drawn at random and calculated again from other starts, with twice the search. Of 63 main-group ones, 59 kept their ionisation energies and adiabatic affinity within 0.05 eV (about 0.5% of an ionisation energy), and in 1 a value changed by over 0.2 eV or only one search found the ion. Of 57 with a transition metal, 54 kept their ionisation energies and adiabatic affinity within 0.05 eV (about 0.5% of an ionisation energy), and in none a value changed by over 0.2 eV or only one search found the ion.", "check_in_a_second_code": "Psi4 1.11 repeated ωB97M-V's single points for 56 small molecules drawn at random, from its own first guess and with no search for the electronic state. Of 99 adiabatic ionisation energies and affinities, 88 agree within 0.02 eV (about 0.2% of an ionisation energy, or 1% of an affinity), and 9 differ by over 0.1 eV. In 8 of those Psi4's total energies are the higher, as they would be if it stopped in a higher state. The median difference is 0.3 meV. ", "doubts": ["Some of these results are doubtful; see the notes after them."], "ionisation": {"vertical_ionisation_energy": {"eV": {"ωB97M-V": 11.31, "PBE0-D3(BJ)": 11.08, "r²SCAN-D4": 10.74, "B2GP-PLYP-D3(BJ)": 11.32, "CCSD(T)": 11.16}, "agreement": "They agree on its sign, and span 0.58 eV (5% of ωB97M-V's).", "of_which_eV": {"spin–orbit": 0.0}}, "adiabatic_ionisation_energy": {"the_ion_is": "rearranged", "eV": {"ωB97M-V": 7.94, "PBE0-D3(BJ)": 8.0, "r²SCAN-D4": 8.62, "B2GP-PLYP-D3(BJ)": 7.71, "CCSD(T)": 8.08}, "agreement": "They agree on its sign, and span 0.91 eV (11% of ωB97M-V's).", "of_which_eV": {"zero-point": 0.07, "spin–orbit": -0.01}}, "the_ion's_relaxation_from_the_neutral's_structure_in_ωB97M-V_eV": -3.43, "the_orbital_that_is_emptied_in_ωB97M-V": {"percent_on": {"Co 3d": 82, "F 2p": 12, "Co 4s": 5}, "rms_radius_Å": 0.9, "without_that_electron_it_is_a": "quartet"}, "notes": ["CoHF2⁺ has 1 stretched or broken Co–H bond (2.81 Å) and 1 new F–H contact at a bonding distance (0.94 Å).", "A spectrum is unlikely to show the adiabatic value, since that form is so unlike the neutral, and a barrier may lie between them.", "In the search's def2-SVP, the lowest form with the neutral's bonds is a quartet 3.8 eV higher, which may not be a minimum."]}, "attachment": {"vertical_electron_affinity": {"eV": {"ωB97M-V": 2.05, "PBE0-D3(BJ)": 1.89, "r²SCAN-D4": 1.85, "B2GP-PLYP-D3(BJ)": 2.03, "CCSD(T)": 2.01}, "agreement": "They agree on its sign, and span 0.20 eV (10% of ωB97M-V's).", "of_which_eV": {"spin–orbit": 0.01}}, "adiabatic_electron_affinity": {"eV": {"ωB97M-V": 2.99, "PBE0-D3(BJ)": 2.86, "r²SCAN-D4": 2.49, "B2GP-PLYP-D3(BJ)": 3.15, "CCSD(T)": 2.86}, "agreement": "They agree on its sign, and span 0.66 eV (22% of ωB97M-V's).", "of_which_eV": {"zero-point": 0.07, "spin–orbit": 0.0}}, "anion's_vertical_detachment_energy": {"eV": {"ωB97M-V": 3.9, "PBE0-D3(BJ)": 3.74, "r²SCAN-D4": 3.4, "B2GP-PLYP-D3(BJ)": 3.94, "CCSD(T)": 3.96}, "agreement": "They agree on its sign, and span 0.56 eV (14% of ωB97M-V's).", "of_which_eV": {"spin–orbit": 0.0}}, "the_ion's_relaxation_from_the_neutral's_structure_in_ωB97M-V_eV": -0.87, "the_extra_electron's_orbital_in_the_relaxed_anion_in_ωB97M-V": {"percent_on": {"Co 3d": 94, "F 2p": 5}, "rms_radius_Å": 0.8, "without_that_electron_it_is_a": "quintet"}}, "breaking": {"a_threshold_is": "The least energy that an electron has to bring, for two parts at rest in their lowest forms. An ion can appear later than that, since no barrier or rate of breaking is calculated, and attachment happens only at the molecule's resonances, which aren't calculated either. A negative threshold means that the step gives out energy. To break a bond into neutrals or an ion pair, an electron usually has to excite the molecule first, which can take several eV more than the energy given. Only the breaks that are listed were calculated, and another, such as one within a ligand or the loss of H2 or HX, may need less.", "breaks": [{"parts": [{"species": "CoF2", "name": "cobalt difluoride", "spins": {"CoF2": "quartet", "CoF2⁺": "quintet", "CoF2⁻": "triplet"}, "in_ωB97M-V_eV": {"adiabatic ionisation energy": 11.25, "adiabatic electron affinity": 1.95}}, {"species": "H", "name": "hydrogen atom", "spins": {"H": "doublet", "H⁺": "singlet", "H⁻": "singlet"}, "in_ωB97M-V_eV": {"adiabatic ionisation energy": 13.45, "adiabatic electron affinity": 0.76}}], "thresholds": [{"bond dissociation energy at 0 K": "CoHF2 → CoF2 + H", "eV": {"ωB97M-V": 1.19, "PBE0-D3(BJ)": 1.17, "r²SCAN-D4": 1.74, "B2GP-PLYP-D3(BJ)": 0.89, "CCSD(T)": 1.31}, "agreement": "They agree on its sign, and span 0.85 eV (71% of ωB97M-V's).", "of_which_eV": {"zero-point": -0.17, "spin–orbit": 0.0}}, {"dissociative ionisation": "e⁻ + CoHF2 → CoF2⁺ + H + 2 e⁻", "eV": {"ωB97M-V": 12.45, "PBE0-D3(BJ)": 12.19, "r²SCAN-D4": 12.26, "B2GP-PLYP-D3(BJ)": 12.23, "CCSD(T)": 12.47}, "agreement": "They agree on its sign, and span 0.28 eV (2% of ωB97M-V's).", "of_which_eV": {"zero-point": -0.17, "spin–orbit": 0.0}, "dissociation_energy_of_CoHF2⁺_into_these_in_ωB97M-V_eV": 4.51}, {"dissociative ionisation": "e⁻ + CoHF2 → CoF2 + H⁺ + 2 e⁻", "eV": {"ωB97M-V": 14.64, "PBE0-D3(BJ)": 14.81, "r²SCAN-D4": 15.35, "B2GP-PLYP-D3(BJ)": 14.47, "CCSD(T)": 14.91}, "agreement": "They agree on its sign, and span 0.88 eV (6% of ωB97M-V's).", "of_which_eV": {"zero-point": -0.17, "spin–orbit": 0.0}, "dissociation_energy_of_CoHF2⁺_into_these_in_ωB97M-V_eV": 6.71}, {"dissociative attachment": "e⁻ + CoHF2 → CoF2⁻ + H", "eV": {"ωB97M-V": -0.75, "PBE0-D3(BJ)": -0.66, "r²SCAN-D4": -0.36, "B2GP-PLYP-D3(BJ)": -0.78, "CCSD(T)": -0.58}, "agreement": "They agree on its sign, and span 0.42 eV (56% of ωB97M-V's).", "of_which_eV": {"zero-point": -0.19, "spin–orbit": 0.0}, "dissociation_energy_of_CoHF2⁻_into_these_in_ωB97M-V_eV": 2.24}, {"dissociative attachment": "e⁻ + CoHF2 → CoF2 + H⁻", "eV": {"ωB97M-V": 0.43, "PBE0-D3(BJ)": 0.59, "r²SCAN-D4": 1.06, "B2GP-PLYP-D3(BJ)": 0.38, "CCSD(T)": 0.59}, "agreement": "They agree on its sign, and span 0.68 eV (158% of ωB97M-V's).", "of_which_eV": {"zero-point": -0.17, "spin–orbit": 0.0}, "dissociation_energy_of_CoHF2⁻_into_these_in_ωB97M-V_eV": 3.42}, {"ion pair": "e⁻ + CoHF2 → CoF2⁺ + H⁻ + e⁻", "eV": {"ωB97M-V": 11.68, "PBE0-D3(BJ)": 11.61, "r²SCAN-D4": 11.59, "B2GP-PLYP-D3(BJ)": 11.72, "CCSD(T)": 11.75}, "agreement": "They agree on its sign, and span 0.16 eV (1% of ωB97M-V's).", "of_which_eV": {"zero-point": -0.17, "spin–orbit": 0.0}}]}, {"parts": [{"species": "CoHF", "name": "fluorohydridocobalt", "spins": {"CoHF": "quartet", "CoHF⁺": "triplet", "CoHF⁻": "triplet"}, "in_ωB97M-V_eV": {"adiabatic ionisation energy": 10.51, "adiabatic electron affinity": 1.65}}, {"species": "F", "name": "fluorine atom", "spins": {"F": "doublet", "F⁺": "triplet", "F⁻": "singlet"}, "in_ωB97M-V_eV": {"adiabatic ionisation energy": 17.43, "adiabatic electron affinity": 3.34}}], "thresholds": [{"bond dissociation energy at 0 K": "CoHF2 → CoHF + F", "eV": {"ωB97M-V": 3.56, "PBE0-D3(BJ)": 3.57, "r²SCAN-D4": 4.2, "B2GP-PLYP-D3(BJ)": 3.33, "CCSD(T)": 3.78}, "agreement": "They agree on its sign, and span 0.87 eV (24% of ωB97M-V's).", "of_which_eV": {"zero-point": -0.08, "spin–orbit": -0.01}}, {"dissociative ionisation": "e⁻ + CoHF2 → CoHF⁺ + F + 2 e⁻", "eV": {"ωB97M-V": 14.08, "PBE0-D3(BJ)": 14.02, "r²SCAN-D4": 14.36, "B2GP-PLYP-D3(BJ)": 14.05, "CCSD(T)": 14.19}, "agreement": "They agree on its sign, and span 0.34 eV (2% of ωB97M-V's).", "of_which_eV": {"zero-point": -0.1, "spin–orbit": -0.01}, "dissociation_energy_of_CoHF2⁺_into_these_in_ωB97M-V_eV": 6.14}, {"dissociative ionisation": "e⁻ + CoHF2 → CoHF + F⁺ + 2 e⁻", "eV": {"ωB97M-V": 20.99, "PBE0-D3(BJ)": 21.0, "r²SCAN-D4": 21.73, "B2GP-PLYP-D3(BJ)": 20.69, "CCSD(T)": 21.11}, "agreement": "They agree on its sign, and span 1.04 eV (5% of ωB97M-V's).", "of_which_eV": {"zero-point": -0.08, "spin–orbit": -0.01}, "dissociation_energy_of_CoHF2⁺_into_these_in_ωB97M-V_eV": 13.06}, {"dissociative attachment": "e⁻ + CoHF2 → CoHF⁻ + F", "eV": {"ωB97M-V": 1.92, "PBE0-D3(BJ)": 2.03, "r²SCAN-D4": 2.37, "B2GP-PLYP-D3(BJ)": 1.9, "CCSD(T)": 2.21}, "agreement": "They agree on its sign, and span 0.47 eV (24% of ωB97M-V's).", "of_which_eV": {"zero-point": -0.09, "spin–orbit": -0.01}, "dissociation_energy_of_CoHF2⁻_into_these_in_ωB97M-V_eV": 4.91}, {"dissociative attachment": "e⁻ + CoHF2 → CoHF + F⁻", "eV": {"ωB97M-V": 0.23, "PBE0-D3(BJ)": 0.35, "r²SCAN-D4": 0.92, "B2GP-PLYP-D3(BJ)": -0.03, "CCSD(T)": 0.44}, "agreement": "They leave its sign open, as one is within 0.05 eV of zero, and span 0.95 eV (413% of ωB97M-V's).", "of_which_eV": {"zero-point": -0.08, "spin–orbit": -0.01}, "dissociation_energy_of_CoHF2⁻_into_these_in_ωB97M-V_eV": 3.22}, {"ion pair": "e⁻ + CoHF2 → CoHF⁺ + F⁻ + e⁻", "eV": {"ωB97M-V": 10.74, "PBE0-D3(BJ)": 10.8, "r²SCAN-D4": 11.07, "B2GP-PLYP-D3(BJ)": 10.7, "CCSD(T)": 10.85}, "agreement": "They agree on its sign, and span 0.37 eV (3% of ωB97M-V's).", "of_which_eV": {"zero-point": -0.1, "spin–orbit": 0.0}}]}], "notes": ["In ωB97M-V the lowest dissociative ionisation here is e⁻ + CoHF2 → CoF2⁺ + H + 2 e⁻, at 12.45 eV. It's the lowest in the other methods too.", "In ωB97M-V the lowest dissociative attachment here is e⁻ + CoHF2 → CoF2⁻ + H, at -0.75 eV. It's the lowest in the other methods too."]}, "structures": [{"species": "CoHF2", "spin": "triplet", "⟨S²⟩_in_ωB97M-V": 2.07, "spins_relaxed": ["singlet", "triplet", "quintet"], "starts_relaxed": {"by the learned potential": 42, "by DFT": 15}, "in_ωB97X-D3(BJ)": {"parts": [{"part": "Co", "count": 1, "Hirshfeld_charge_e": 0.5, "Hirshfeld_spin": 1.97}, {"part": "H", "count": 1, "distances_Å": {"Co–H": 1.448}, "Hirshfeld_charge_e": 0.05, "Hirshfeld_spin": -0.14}, {"part": "F", "count": 2, "distances_Å": {"Co–F": 1.715}, "Hirshfeld_charge_e": -0.27, "Hirshfeld_spin": 0.09}], "angles_degrees": {"F–Co–F": [170], "F–Co–H": [92, 98]}, "zero_point_energy_eV": 0.278, "harmonic_wavenumbers_cm⁻¹": "193 212 619 658 795 2011", "atoms_Å": "Co 0.000 0.000 0.000; H 0.373 0.783 -1.160; F 1.560 0.153 0.696; F -1.619 -0.312 -0.450"}}, {"species": "CoHF2⁺", "spin": "quartet", "⟨S²⟩_in_ωB97M-V": 3.76, "spins_relaxed": ["doublet", "quartet", "sextet"], "starts_relaxed": {"by the learned potential": 27, "by DFT": 10}, "in_ωB97X-D3(BJ)": {"parts": [{"part": "Co", "count": 1, "Hirshfeld_charge_e": 0.92, "Hirshfeld_spin": 2.77}, {"part": "H", "count": 1, "distances_Å": {"Co–H": 2.809}, "Hirshfeld_charge_e": 0.33, "Hirshfeld_spin": 0.0}, {"part": "F", "count": 1, "distances_Å": {"Co–F": 1.691}, "Hirshfeld_charge_e": -0.21, "Hirshfeld_spin": 0.21}, {"part": "F", "count": 1, "distances_Å": {"Co–F": 2.004}, "Hirshfeld_charge_e": -0.04, "Hirshfeld_spin": 0.02}], "angles_degrees": {"F–Co–F": [178], "F–Co–H": [12, 169]}, "zero_point_energy_eV": 0.345, "harmonic_wavenumbers_cm⁻¹": "76 109 345 406 773 3861", "atoms_Å": "Co 0.000 0.000 0.000; H -2.090 0.733 -1.728; F 1.377 -0.161 0.970; F -1.613 0.134 -1.182"}}, {"species": "CoHF2⁻", "spin": "quartet", "⟨S²⟩_in_ωB97M-V": 3.76, "spins_relaxed": ["doublet", "quartet"], "starts_relaxed": {"by the learned potential": 40, "by DFT": 15}, "in_ωB97X-D3(BJ)": {"parts": [{"part": "Co", "count": 1, "Hirshfeld_charge_e": 0.14, "Hirshfeld_spin": 2.74}, {"part": "H", "count": 1, "distances_Å": {"Co–H": 1.635}, "Hirshfeld_charge_e": -0.24, "Hirshfeld_spin": 0.07}, {"part": "F", "count": 2, "distances_Å": {"Co–F": 1.861}, "Hirshfeld_charge_e": -0.45, "Hirshfeld_spin": 0.1}], "angles_degrees": {"F–Co–F": [119], "F–Co–H": [120, 121]}, "zero_point_energy_eV": 0.209, "harmonic_wavenumbers_cm⁻¹": "130 200 470 485 530 1550", "atoms_Å": "Co 0.000 0.000 0.000; H 0.466 0.585 -1.454; F 1.220 -0.126 1.399; F -1.757 -0.547 0.281"}}], "notes_on_the_results": {"doubts": ["In the reference determinant of CCSD(T), CoHF2 is a mixture of spins (⟨S²⟩ is 2.26, against 2.00 for a pure triplet), which makes CCSD(T) and B2GP-PLYP-D3(BJ) less sure.", "In the reference determinant of CCSD(T), CoF2⁻ is a mixture of spins (⟨S²⟩ is 2.35, against 2.00 for a pure triplet), which makes CCSD(T) and B2GP-PLYP-D3(BJ) less sure.", "In ωB97M-V, CoHF⁺ is a mixture of spins (⟨S²⟩ is 2.19, against 2.00 for a pure triplet), and no energy is corrected for that.", "In the reference determinant of B2GP-PLYP-D3(BJ), CoHF⁻ is a mixture of spins (⟨S²⟩ is 2.42, against 2.00 for a pure triplet), which makes B2GP-PLYP-D3(BJ) less sure.", "In the reference determinant of CCSD(T), CoHF2⁺ at the neutral's structure is a mixture of spins (⟨S²⟩ is 4.08, against 3.75 for a pure quartet), which makes CCSD(T) and B2GP-PLYP-D3(BJ) less sure.", "In the reference determinant of CCSD(T), CoHF2⁻ at the neutral's structure is a mixture of spins (⟨S²⟩ is 1.00, against 0.75 for a pure doublet), which makes CCSD(T) and B2GP-PLYP-D3(BJ) less sure.", "The lowest state of CoHF2 at the anion's structure differs from the anion's by more than one electron's orbital, so a spectrum's first strong band may be another's."]}, "run_times": ["search over shapes, conformers and spins, with the learned potential OrbMol-v2 (4 atoms): 19 s on 4 vCPUs (AMD EPYC).", "ωB97X-D3(BJ) relaxations of a neutral species, with its vibrations, and its single points in four functionals and with spin–orbit coupling, and its ions at that structure, its Hartree–Fock orbitals and its dipole in small fields, in PySCF, 5 runs (1 to 4 atoms): 6 to 447 s each on 4 vCPUs (AMD EPYC).", "CCSD(T) in a quadruple-zeta basis, in PySCF, 15 runs (3 to 4 atoms): 95 to 389 s each on 8 vCPUs (AMD EPYC).", "search over the ions' shapes, conformers and spins, with the learned potential OrbMol-v2, 3 runs (3 to 4 atoms): 15 to 27 s each on 4 vCPUs (AMD EPYC, Intel Xeon).", "ωB97X-D3(BJ) relaxations of a cation, with its vibrations, and its single points in four functionals and with spin–orbit coupling, in PySCF, 5 runs (1 to 4 atoms): 4 to 361 s each on 4 vCPUs (AMD EPYC).", "ωB97X-D3(BJ) relaxations of an anion, with its vibrations, and its single points in four functionals and with spin–orbit coupling, in PySCF, 5 runs (1 to 4 atoms): 4 to 666 s each on 4 vCPUs (AMD EPYC).", "CCSD(T) in a quadruple-zeta basis, in PySCF, 6 runs (1 atoms): 4 to 8 s each on 4 vCPUs (AMD EPYC)."]}